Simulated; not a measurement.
{"formula": "La6RhGe2", "space_group": "P-62m", "property": "magnetic moments under pressure", "method": {"name": "r²SCAN, from cells of slightly less and more volume with the shape and atoms relaxed, at 0 K", "program": "dft", "known_error": "In our tests of r²SCAN on three strongly magnetic metals, the net moment's fall with pressure was within 12% of the measured one in two of them, but three times too small in YFe₂, and in 29 crystals whose d ln m/d ln V was 1 or more, another meta-GGA found no magnetic order in half, and typically differed by a factor of two in the rest."}, "caution": "The crystal's structure or ground state is in some doubt; see the notes after the results.", "structure": {"cell": {"a": 8.144, "c": 4.499}, "sites": [["La", "3f", 0.4351, 0, 0], ["La", "3g", 0.7608, 0, 0.5], ["Rh", "1a", 0, 0, 0], ["Ge", "2d", "1/3", "2/3", 0.5]], "relaxed_in": "r²SCAN", "starting_structure": "a calculated one from the Alexandria database"}, "values": {"log_moment_slope_with_log_volume": 11.6, "hydrostatic_bulk_modulus_GPa": 54.4}, "ground_state": {"method": "r²SCAN", "program": "dft", "energy_above_hull_meV_per_atom": 55, "magnetic_order": "ferromagnetic", "kind_of_order_is_decided_in_this_method": false}, "notes_on_the_results": {"notes": ["With 2% less and more volume (steps of 0.02 in ln V), and the shape and atoms relaxed, in the same magnetic order, the pressure changes by +1.13 and −1.04 GPa, which is a bulk modulus of 54.4 GPa. Each 1% of volume changes a by 0.37% and c by 0.27%.", "The integral of the spin density's size, which is 0.09 μB per atom, changes by −25.99% when squeezed and by +20.38% when stretched, so d ln m/d ln V is 11.59. The net moment changes by −0.178 and +0.130 μB per formula unit.", "The remaining notes are on the crystal's structure and ground state.", "The magnetic order is undecided, since the lowest states are too close to rank with confidence. DFT often gives a metal weak moments that the real one lacks, so this one's may not be real."]}, "run_times": {"this_property": ["r²SCAN relaxation in a fixed cell, 5 runs (9 atoms, 396 k-points, spin-polarised): from 60 s (2 steps) to 98 s (3 steps) on 16 vCPUs (Intel Xeon), summing to 6.6 min."]}}